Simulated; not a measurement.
{"material": "amorphous La₄₁Al₂₈Hf₁₇Si₁₄ oxide", "nominal_atomic_percent": {"Al": 10.55, "Hf": 6.4, "La": 15.44, "O": 62.34, "Si": 5.27}, "how_its_cells_were_made": "The learned potential PET-MAD-S 1.6 cooled 6 melts of about 100 atoms (starting temperature 3500 to 3900 K) at 76 to 87 K/ps, with its pressure corrected to DFT's, to 45% of their starting temperature, and then to 300 K in a few ps. VASP, in r²SCAN+rVV10 without spin, then relaxed each glass's atoms and volume at 0 K. Springs kept the hot anions from pairing. So fast a quench leaves more disorder than a real glass has, and the composition may really crystallise or unmix.", "cells": 6, "density": {"method": "The volume that VASP's r²SCAN+rVV10 gave after the learned potential's quench.", "known_error": "It was 4% from the measured density (root mean square) in 45 oxide glasses and dense films.", "g_per_cm3": 5.64}, "thermal_conductivity": {"method": "Calculated by the harmonic theory of Allen and Feldman, in r²SCAN+rVV10 without spin, by our plane-wave PAW DFT code. That relaxed each cell's atoms again at its volume, to 0.003 eV/Å, and found its force constants by perturbation theory, at 500 eV and Γ. They were interpolated to 4×4×4 wavevectors, with the long-ranged forces of the Born charges. A mode's diffusivity sums its couplings to the others by the heat flux, and we gave that sum's delta function a Gaussian's standard deviation of 1.1 to 1.2 meV, which is four spacings of the lower half of the modes. The modes have Bose–Einstein statistics, and the structure is frozen at every temperature. Anharmonicity, the long free paths of sound waves, any electrons' heat and a film's interfaces are left out.", "known_error": "It usually reads low, and it failed its check on films. For about 55 bulk oxide glasses at room temperature, it gave a median 0.8 of the measured value, and 0.65 to 1.1 for eight in ten. About a quarter of those were measured as diffusivities, which we multiplied by our own heat capacities. For 19 oxide and nitride films the median was 0.8 too, but that range was 0.5 to 1.6, and it predicted the changes between one laboratory's films no better than assuming none. In–Zn and In–Ga–Zn oxides read 0.45 to 0.75, and no oxide of Hf or Zr could be checked. Other temperatures are nearly unchecked, and the cold values can be much lower still, as Si₃N₄'s was at 100 K.", "numerical_tests": "In tests on three to fourteen oxide cells each, other k-points, a higher cutoff or HSE06 moved the value at 300 K by under 2%. Twice the atoms moved Al₂O₃'s by 2%, and SiO₂'s by −1 ± 8%. VASP's force constants, with our own sum, agreed within 3% in two cells.", "at_300_k_w_per_m_k": 0.722, "its_standard_error_over_the_cells": 0.02, "by_cell_at_300_k_w_per_m_k": {"1": 0.761, "2": 0.761, "3": 0.666, "4": 0.682, "5": 0.721, "6": 0.742}, "thermal_diffusivity_at_300_k_mm2_per_s": 0.329, "by_temperature_w_per_m_k": {"100 K": 0.371, "150 K": 0.508, "200 K": 0.605, "250 K": 0.674, "300 K": 0.722, "400 K": 0.782, "500 K": 0.816, "600 K": 0.837}}, "minimum_thermal_conductivity": {"method": "Cahill and Pohl's formula, for comparison, with the speeds of sound from Voigt's averages of VASP's r²SCAN+rVV10 elastic constants. For those a learned potential proposed how the ions follow a strain.", "known_error": "For about 75 oxides and nitrides, the value at 300 K was a median 1.0 times the measured one, and 0.7 to 1.6 for eight in ten. Such cells' Young's moduli average about a fifth under the measured ones, so the speeds are probably a tenth low.", "longitudinal_and_transverse_speeds_km_per_s": [5.03, 2.62], "at_300_k_w_per_m_k": 0.89, "at_high_temperature_w_per_m_k": 0.99}, "thermodynamics": {"method": "Our harmonic sums over the same r²SCAN+rVV10 modes of our DFT code, at constant volume.", "known_error": "They weren't checked against measurements. They leave out anharmonicity, expansion, the glass transition and the configurational entropy.", "heat_capacity_j_per_g_k": {"100 K": 0.169, "150 K": 0.247, "200 K": 0.308, "250 K": 0.354, "300 K": 0.389, "400 K": 0.436, "500 K": 0.464, "600 K": 0.481}, "vibrational_entropy_at_300_k_j_per_k_and_mole_of_atoms": 20.0, "zero_point_energy_mev_per_atom": 72.4}, "vibrations": {"method": "Our sums over the same harmonic r²SCAN+rVV10 modes and Allen–Feldman diffusivities of our DFT code, with the cells pooled. A participation ratio is 1 where all atoms share a mode's energy equally.", "known_error": "They weren't checked against measurements. In four cells of various glasses, VASP's wavenumbers agreed within about 5 cm⁻¹ (root mean square). So small a cell describes the lowest band poorly, and overstates a localised mode's participation ratio.", "columns": ["per cent of the modes", "their mean diffusivity in mm²/s", "per cent of the conductivity at 300 K", "their mean participation ratio at Γ", "per cent of the infrared intensity at Γ, by the Born charges of every cell"], "by_wavenumber_per_cm": {"0 to 100": [10.6, 0.52, 22.5, 0.19, 1.4], "100 to 200": [18.5, 0.355, 26.0, 0.32, 8.9], "200 to 300": [15.6, 0.285, 16.4, 0.42, 14.2], "300 to 400": [13.6, 0.32, 14.2, 0.35, 15.4], "400 to 500": [11.9, 0.317, 10.8, 0.35, 14.6], "500 to 600": [9.1, 0.271, 5.9, 0.3, 9.4], "600 to 700": [6.1, 0.171, 2.1, 0.19, 7.7], "700 to 800": [5.0, 0.138, 1.1, 0.12, 10.0], "800 to 900": [4.8, 0.1, 0.6, 0.08, 7.6], "900 to 1000": [3.7, 0.115, 0.4, 0.07, 7.9], "1000 to 1100": [1.2, 0.068, 0.1, 0.04, 3.0]}}, "dielectric_response": {"method": "Perturbation theory in r²SCAN+rVV10 by our DFT code, on a shifted 2×2×2 mesh, with the ions' part from the harmonic modes at Γ. One soft mode can dominate that part in a cell, so these are medians over every cell.", "known_error": "These weren't themselves checked against measurements. In 356 oxide cells both constants were a median 2% above those of a method in VASP, whose static constant erred by about 25% against measured oxides. That one was 1.6 to 1.8 times too high for five of nine films with much La or Zr, and only 0.4 to 0.6 of the four highest measured constants, those of Nb₂O₅, SrTa₂O₆, LaLuO₃ and a bismuth borate.", "electronic_dielectric_constant": 3.63, "static_dielectric_constant": 15.8, "mean_born_charges_e": {"Al": 2.75, "Hf": 4.65, "La": 4.06, "O": -2.23, "Si": 3.21}}, "run_times": ["r²SCAN+rVV10 relaxation, perturbation theory with a field and Allen–Feldman sums in our DFT code, 6 runs (98 to 101 atoms): 529 to 801 s each on 16 vCPUs (AMD EPYC)."]}